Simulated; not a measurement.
{"formula": "C8H14O6", "space_group": "P2_1", "property": "Bader charges", "method": {"name": "r²SCAN+rVV10, with Bader's analysis of the density", "program": "our DFT code", "known_error": "In our tests on over 100 crystals, our DFT code's and VASP's mean charges of an element differed by 0.01 e in the median, and by about 0.3 e at most, in perchlorates, where our DFT code's match a calculation with all the electrons."}, "notes": ["Sites are numbered by element in the order of the structure's list, and are given only where an element's atoms differ by 0.05 e or more.", "A Bader charge is not an oxidation state: in a salt it's usually smaller, and in an alloy it also counts how the atoms share the space.", "Our own script averages the atoms' charges, and gives any maximum of the density on a bond between two like atoms of a non-metal or metalloid to those atoms.", "The remaining notes are on the crystal's structure and ground state.", "In a crystal of molecules, the gap in r²SCAN+rVV10 was typically 35 to 45% narrower than by G₀W₀ in our tests."], "values": {"mean_charges_e": {"C": 0.52, "H": 0.21, "O": -1.19}, "charges_of_unlike_sites_e": {"C1": 0.51, "C2": 0.39, "C3": 1.63, "C4": 0.56, "C5": 0.54, "C6": 0.59, "C7": -0.02, "C8": -0.05, "H1": 0.63, "H2": 0.08, "H3": 0.05, "H4": 0.04, "H5": 0.64, "H6": 0.64, "H7": 0.05, "H8": 0.02, "H9": 0.03, "H10": 0.05, "H11": 0.01, "H12": 0.65, "H13": 0.03, "H14": 0.04, "O1": -1.2, "O2": -1.16, "O3": -1.13, "O4": -1.24, "O5": -1.2, "O6": -1.21}, "mean_basin_volumes_Å3": {"C": 6.7, "H": 5.3, "O": 15.9}}, "structure": {"cell": {"a": 5.987, "b": 7.363, "c": 10.675, "beta": 94.26}, "sites": [["C", "2a", 0.0154, 0, 0.3615], ["C", "2a", 0.1632, 0.7032, 0.2913], ["C", "2a", 0.1638, 0.616, 0.085], ["C", "2a", 0.2203, 0.8762, 0.3647], ["C", "2a", 0.2554, 0.4565, 0.1634], ["C", "2a", 0.3435, 0.5538, 0.2864], ["C", "2a", 0.4179, 0.3383, 0.0992], ["C", "2a", 0.4227, 0.1296, 0.7215], ["H", "2a", 0.0038, 0.2865, 0.1222], ["H", "2a", 0.0153, 0.641, 0.3275], ["H", "2a", 0.0395, 0.5327, 0.736], ["H", "2a", 0.1194, 0.4283, 0.5957], ["H", "2a", 0.1449, 0.2475, 0.3888], ["H", "2a", 0.1692, 0.7639, 0.527], ["H", "2a", 0.3045, 0.0201, 0.7365], ["H", "2a", 0.3592, 0.9478, 0.3249], ["H", "2a", 0.3301, 0.2705, 0.0189], ["H", "2a", 0.37, 0.1968, 0.6333], ["H", "2a", 0.4154, 0.2272, 0.7984], ["H", "2a", 0.4825, 0.4088, 0.4293], ["H", "2a", 0.4444, 0.9167, 0.935], ["H", "2a", 0.4878, 0.2352, 0.1644], ["O", "2a", 0.0573, 0.1594, 0.4339], ["O", "2a", 0.0627, 0.3582, 0.1949], ["O", "2a", 0.1076, 0.7517, 0.1598], ["O", "2a", 0.1326, 0.624, 0.9716], ["O", "2a", 0.2945, 0.8281, 0.4894], ["O", "2a", 0.332, 0.4368, 0.3896]], "relaxed_in": "r²SCAN+rVV10", "starting_structure": "a measured one from the Crystallography Open Database"}, "ground_state": {"method": "r²SCAN+rVV10", "program": "our DFT code", "energy_above_hull_meV_per_atom": 184, "magnetic_order": "none"}, "notes_on_the_results": {"notes": ["The basins leave out 5% of the cell, where the density is under 0.001 electrons per bohr³."]}, "run_times": {"this_property": ["Our DFT code, r²SCAN+rVV10 single point with Bader charges (56 atoms, 90 k-points): 35 s on 16 vCPUs (Intel Xeon)."]}}